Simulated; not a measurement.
{"formula": "MgZnSi", "space_group": "F-43m", "property": "relaxed structure and formation energy", "method": {"name": "r²SCAN", "program": "dft", "known_error": "On alloys and other crystals with few anions or none in our tests, it missed measured formation enthalpies by 0.05 eV per atom and volumes by 1.5% on average. Its competing phases and elements may have used any of our builds. Put on one zero, their energies agreed within 0.13 meV per atom in nine of ten, but about one magnetic run in fifty ended in another state."}, "notes": ["A learned potential took the relaxation's first steps, and DFT finished it. No distortion of lower symmetry was looked for, except any that an order of spins or orbitals brings, so the crystal may be unstable against one.", "The hull is built from a list of measured and predicted phases of these elements, in the same method. Most of those were relaxed by a learned potential and then loosely by DFT, which in a few left the potential's cell as it was.", "The states at the Fermi level are averaged over about 0.1 eV.", "The formation energy is relative to hcp Mg, hcp Zn and diamond Si."], "structure": {"cell": {"a": 6.061}, "sites": [["Mg", "4a", 0, 0, 0], ["Zn", "4b", 0.5, 0.5, 0.5], ["Si", "4c", 0.25, 0.25, 0.25]], "relaxed_in": "r²SCAN", "before_relaxation": {"source": "a calculated one from the Alexandria database", "space_group": "F-43m", "cell": {"a": 6.109}, "sites": [["Mg", "4a", 0, 0, 0], ["Zn", "4b", 0.5, 0.5, 0.5], ["Si", "4c", 0.25, 0.25, 0.25]]}}, "values": {"formation_energy_eV_per_atom": -0.053, "energy_above_hull_meV_per_atom": 80, "cohesive_energy_eV_per_atom": 2.67, "band_gap_eV": 0.0, "states_at_fermi_level_per_eV_per_atom": 0.09, "unenhanced_sommerfeld_coefficient_mJ_per_K2_per_mol_of_atoms": 0.21, "density_g_per_cm3": 3.51, "volume_Å3_per_atom": 18.55, "magnetic_order": "none", "dimensions_of_bonding": 3, "is_polar": false, "nearest_neighbours_Å": {"Mg–Si": 2.62, "Zn–Si": 2.62}, "neighbours": {"Mg": "4 Si at 2.62 Å and 6 Zn at 3.03 Å", "Zn": "4 Si at 2.62 Å and 6 Mg at 3.03 Å", "Si": "4 Zn at 2.62 Å and 4 Mg at 2.62 Å"}, "lowest_mixture_of_other_formulas": [{"formula": "MgZn2", "space_group": "P6_3/mmc", "share_of_atoms": 0.5, "formation_energy_eV_per_atom": -0.165, "structure_is_from": "the Materials Project"}, {"formula": "Mg2Si", "space_group": "Fm-3m", "share_of_atoms": 0.25, "formation_energy_eV_per_atom": -0.204, "structure_is_from": "the Materials Project"}, {"formula": "Si", "share_of_atoms": 0.25}], "energy_above_that_mixture_meV_per_atom": 80}, "notes_on_the_results": {"notes": ["Another structure of this formula, one built by analogy with a form of CaZnSi, in space group P6_3/mmc, lies 42 meV per atom above the crystal.", "No lower state came from starting with parallel spins.", "It has no gap, as the valence and conduction bands overlap, by at least 0.31 eV."]}, "run_times": {"relaxation_and_ground_state": ["The learned potential PET-MAD, first guess at the structure, which DFT may not use (3 atoms): 11 s on 4 vCPUs (Intel Xeon).", "r²SCAN single point, 4 runs (3 atoms): from 3 s (8×8×8 k-mesh, spin-polarised, light settings) to 6 s (6×6×6 k-mesh, spin-polarised) on 4 vCPUs, summing to 18 s.", "r²SCAN relaxation, 2 runs (3 atoms, 4 steps): 4 s (9×9×9 k-mesh) and 13 s (16×16×16 k-mesh) on 4 vCPUs.", "r²SCAN single point with band energies, 3 runs (3 atoms, 9×9×9 k-mesh): from 3 s (bands at 12 k-points) to 10 s (bands at 414 k-points) on 4 vCPUs, summing to 17 s.", "Together these used 4.2 vCPU-minutes."]}}